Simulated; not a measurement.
{"formula": "K2NaGaF6", "space_group": "Fm-3m", "property": "relaxed structure and formation energy", "method": {"name": "r²SCAN", "program": "dft", "known_error": "On oxides and halides in our tests, it missed measured formation enthalpies by 0.07 eV per atom and volumes by 1% on average. Its competing phases and elements may have used any of our builds. Put on one zero, their energies agreed within 0.13 meV per atom in nine of ten, but about one magnetic run in fifty ended in another state."}, "notes": ["A learned potential took the relaxation's first steps, and DFT finished it. No distortion of lower symmetry was looked for, except any that an order of spins or orbitals brings, so the crystal may be unstable against one.", "The hull is built from a list of measured and predicted phases of these elements, in the same method. Most of those were relaxed by a learned potential and then loosely by DFT, which in a few left the potential's cell as it was.", "The formation energy is relative to bcc K, bcc Na, α-Ga and F₂ molecules.", "Our list of phases has no other structure of this formula, so none was compared.", "The relaxed crystal is itself among the listed phases, one from the Materials Project.", "The gap of a halide in r²SCAN is typically 25 to 35% too narrow, by our tests."], "structure": {"cell": {"a": 8.213}, "sites": [["K", "8c", 0.25, 0.25, 0.25], ["Na", "4a", 0, 0, 0], ["Ga", "4b", 0.5, 0.5, 0.5], ["F", "24e", 0.2696, 0, 0]], "relaxed_in": "r²SCAN", "before_relaxation": {"source": "a calculated one from the Materials Project", "space_group": "Fm-3m", "cell": {"a": 8.405}, "sites": [["K", "8c", 0.25, 0.25, 0.25], ["Na", "4a", 0, 0, 0], ["Ga", "4b", 0.5, 0.5, 0.5], ["F", "24e", 0.2707, 0, 0]]}}, "values": {"formation_energy_eV_per_atom": -3.093, "energy_above_hull_meV_per_atom": 0, "cohesive_energy_eV_per_atom": 4.18, "band_gap_eV": 7.32, "gap_is_direct": true, "least_direct_gap_eV": 7.32, "density_g_per_cm3": 3.42, "volume_Å3_per_atom": 13.85, "magnetic_order": "none", "dimensions_of_bonding": 3, "is_polar": false, "nearest_neighbours_Å": {"Ga–F": 1.89, "Na–F": 2.21, "K–F": 2.91}, "neighbours": {"K": "12 F at 2.91 Å [KF₁₂ cuboctahedron]", "Na": "6 F at 2.21 Å [NaF₆ octahedron]", "Ga": "6 F at 1.89 Å [GaF₆ octahedron]", "F": "1 Ga at 1.89 Å, 1 Na at 2.21 Å and 4 K at 2.91 Å"}, "shortest_distances_of_other_pairs_Å": {"K–Na": 3.56, "K–Ga": 3.56}, "lowest_mixture_of_other_formulas": [{"formula": "K3GaF6", "space_group": "I4/m", "share_of_atoms": 0.667, "formation_energy_eV_per_atom": -3.061}, {"formula": "Na3GaF6", "space_group": "P2_1/c", "share_of_atoms": 0.333, "formation_energy_eV_per_atom": -3.024, "structure_is_by_analogy": true}], "energy_above_that_mixture_meV_per_atom": -44}, "notes_on_the_results": {"notes": ["Through its 6 F, Na shares corners with 6 Ga. Through its 6 F, Ga shares corners with 6 Na. That count leaves out K.", "No moments survive from a start with parallel spins.", "The band gap is direct, at Γ."]}, "run_times": {"relaxation_and_ground_state": ["The learned potential PET-MAD, first guess at the structure, which DFT may not use (10 atoms): 14 s on 4 vCPUs (Intel Xeon).", "r²SCAN single point, 2 runs (10 atoms): 4 s (7×7×7 k-mesh) and 6 s (4×4×4 k-mesh, spin-polarised) on 4 vCPUs.", "r²SCAN relaxation (10 atoms, 4×4×4 k-mesh, 4 steps): 3 s on 4 vCPUs (Intel Xeon 6975P-C).", "r²SCAN single point with band energies, 2 runs (10 atoms, 4×4×4 k-mesh): 3 s (bands at 2 k-points) and 4 s (bands at 32 k-points) on 4 vCPUs (AMD EPYC 9R45).", "Together these used 2.3 vCPU-minutes."]}}